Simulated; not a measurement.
{"formula": "Rh3InPbS2", "space_group": "R-3m", "property": "orbital make-up of the electronic states", "method": {"name": "r²SCAN, with Löwdin's projections of the states", "program": "our DFT code", "known_error": "In our tests on 61 crystals, our DFT code and VASP agreed within 0.05 eV on a centre and 1 point on a share nine times in ten, but another choice of orbitals often changes a share by 10 to 60% of itself, and typically moves a centre by 0.1 eV, or by 0.3 for an early metal's d and 0.7 for a metal's p."}, "notes": ["Our DFT code projects the states on free atoms' orbitals, made orthogonal by Löwdin's method, and our own script averages over energy, so counts and shares are approximate.", "A shell's centre is the mean energy of the middle 80% of its filled states, over all its element's atoms, and its marks are the means around their 10% and 90% points. Its count includes its share of the bonds, so a formally empty shell has one too.", "Energies are from the Fermi level, and states are counted down to −12 eV, or −17 for In 5s, In 5p, Pb 6s, Pb 6p and S 3p. A shell may have gaps between its marks, so its centre is a mean and needn't be a level. Weight in a distant band can pull a mark far out, and the centre too.", "Densities of states are of both spins, and are converged to about 5%, except beside narrow peaks and in dips. Those at the Fermi level are averaged over about 0.1 eV, so beside a steep edge they take in its tail.", "The rest of the states lies in shells that aren't named, such as most elements' outer s, or in no orbital, as between the atoms. Most metals' empty p shells aren't projected on, so their neighbours' counts and shares take in part of that weight.", "These states are calculated without spin–orbit coupling, which would split In 5p and Pb 6p."], "caution": "The crystal's structure or ground state is in some doubt; see the notes after the results.", "values": {"filled_shells": {"Rh 4d": {"electrons_per_atom": 8.2, "centre_eV": -2.79, "lower_mark_eV": -5.4, "upper_mark_eV": -1.1}, "In 5s": {"electrons_per_atom": 1.2, "centre_eV": -5.78, "lower_mark_eV": -7.3, "upper_mark_eV": -1.9}, "In 5p": {"electrons_per_atom": 1.8, "centre_eV": null, "lower_mark_eV": null, "upper_mark_eV": -0.9}, "Pb 6s": {"electrons_per_atom": 1.6, "centre_eV": -8.99, "lower_mark_eV": -9.6, "upper_mark_eV": -3.6}, "Pb 6p": {"electrons_per_atom": 2.1, "centre_eV": -3.6, "lower_mark_eV": -7.3, "upper_mark_eV": -0.9}, "S 3p": {"electrons_per_atom": 4.4, "centre_eV": -4.47, "lower_mark_eV": -6.7, "upper_mark_eV": -1.3}}, "states_at_the_fermi_level_per_eV_per_atom": 0.23, "mean_states_per_eV_per_atom_in_ranges_from_the_fermi_level": {"−1.5 to 0 eV": 0.76, "−0.3 to 0 eV": 0.15, "0 to 0.3 eV": 0.32, "0 to 1.5 eV": 0.43}, "shares_at_the_fermi_level_percent": {"Rh 4d": 56, "S 3p": 15, "Pb 6s": 9, "In 5p": 8, "Pb 6p": 3, "In 5s": 3, "the rest": 5}, "states_at_the_fermi_level_per_eV_per_atom_of_its_element": {"Rh 4d": 0.3, "In 5s": 0.048, "In 5p": 0.14, "Pb 6s": 0.15, "Pb 6p": 0.056, "S 3p": 0.12}}, "structure": {"cell": {"a": 5.683, "c": 13.796}, "sites": [["Rh", "9d", 0.5, 0, 0.5], ["In", "3b", 0, 0, 0.5], ["Pb", "3a", 0, 0, 0], ["S", "6c", 0, 0, 0.2829]], "relaxed_in": "r²SCAN", "starting_structure": "a calculated one from the Materials Project"}, "ground_state": {"method": "r²SCAN", "program": "our DFT code", "energy_above_hull_meV_per_atom": 23, "magnetic_order": "none"}, "notes_on_the_results": {"notes": ["Part of In 5p lies far down, among the s bands, which pull its lower mark down to −9.8 eV, and can pull its centre too, which comes out at −3.61 eV, so neither is given as a value.", "Within 1.5 eV of the Fermi level the density of states, per eV and atom and averaged over about 0.1 eV, is highest (2.14) at −1.45 eV. It stays above half of that from −1.68 to −1.32 eV, which reaches beyond those 1.5 eV. Within 1.5 eV of the Fermi level it is lowest (0.13) at −0.15 eV.", "The remaining notes are on the crystal's structure and ground state.", "The crystal lies 23 meV per atom above another structure of this formula, one from our own calculations in space group R-3m too but with its atoms arranged differently."]}, "run_times": {"this_property": ["Our DFT code, r²SCAN single point with density of states (7 atoms, 8×8×8 k-mesh, 14×14×14 k-mesh for the density of states): 16 s on 16 vCPUs (AMD EPYC)."]}}